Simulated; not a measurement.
{"formula": "TiPt5Zn4", "space_group": "P4/mmm", "property": "a calculation that gave no result", "of": {"calculation": "magnetocrystalline anisotropy", "settings": {"functional": "r2SCAN", "self-consistent": false}}, "method": {"name": "magnetocrystalline anisotropy, for the crystal as relaxed in r²SCAN", "program": "dft"}, "notes": ["The remaining notes are on the crystal's structure and ground state.", "r²SCAN can give a metal moments that are too large, or that the real one lacks, and can choose the wrong order."], "caution": "The crystal's structure or ground state is in some doubt; see the notes after the results.", "structure": {"cell": {"a": 2.859, "c": 17.624}, "sites": [["Ti", "1a", 0, 0, 0], ["Pt", "1d", 0.5, 0.5, 0.5], ["Pt", "2h", 0.5, 0.5, 0.1047], ["Pt", "2h", 0.5, 0.5, 0.303], ["Zn", "2g", 0, 0, 0.2062], ["Zn", "2g", 0, 0, 0.4018]], "relaxed_in": "r²SCAN", "starting_structure": "a calculated one from the Alexandria database"}, "ground_state": {"method": "r²SCAN", "program": "dft", "energy_above_hull_meV_per_atom": 24, "magnetic_order": "antiferromagnetic", "kind_of_order_is_decided_in_this_method": false}, "notes_on_the_results": {"notes": ["The anisotropy is not settled, since the spins' response to spin–orbit coupling could not be solved.", "The remaining notes are on the crystal's structure and ground state.", "The magnetic order is undecided, since the lowest states are too close to rank with confidence."]}, "run_times": {"this_calculation": ["r²SCAN single point with force-theorem magnetic anisotropy, stopped by an error (20 atoms, 162 k-points, spin-polarised): 78 s on 16 vCPUs (AMD EPYC)."]}}